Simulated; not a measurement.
{"what": "Modifying a surface, as before an etch: added H, on bare Mo(100)", "coverage": "1 H atom in the cell, which is 1.3 per nm², or 1/8 for each (1×1) cell of the unreconstructed face", "series": "The coverage changes, through 1, 2, 4, 6, 8, 12 and 16 in the cell.", "method": "Plane-wave PAW DFT in our DFT code, with a smooth cutoff centred on 570 eV, a shifted 4×4 mesh, a dipole correction, and Gaussian smearing of 0.2 eV, extrapolated to zero. Slabs and gases were relaxed in r²SCAN+rVV10. RPBE and rev-vdW-DF2 are single points on the r²SCAN+rVV10 structures and lattice, and of those only rev-vdW-DF2 has dispersion. The cell keeps the untreated lattice, so a modified layer can be strained. Energies have no zero-point, thermal or spin–orbit terms, and none is a barrier. Each slab's energy had a search for lower electronic states, spin-polarised ones included. Each gas is the lowest of a few shapes, in each functional's own lowest spin, which needn't be the measured ground state.", "starting_surface": "Mo₅₆, over 79.1 Å². The slab was cut from the bulk crystal, with 7 atomic layers. The lowest 2 are held at the bulk's places. It lacks any reconstruction that needs a larger cell or another number of atoms, which the real clean face can have.", "search": "Basin hopping with short anneals, on the learned potentials PET-MAD-XS and PET-MAD-S (1.6), which have no spin, tried 7,408 structures, with the added atoms on the surface, in its bonds and beneath it. The lowest structures with other added elements were also tried here, first on a learned potential. The surface's own atoms could move, but none was added or lost. A structure didn't count if a molecule had come off (but for a hydride that hydrogen bonds hold), if two like added atoms had bonded, if one lay among the held atoms, or if it stood over 6 Å above the starting top. DFT calculated 8 of them and relaxed 3, with PET-MAD-S choosing the optimiser's steps. The lowest in this cell needn't be the real surface's form, nor one that it can reach.", "known_errors": "This kind's check against measurements passed for structures, and missed for energies and levels. In r²SCAN+rVV10, 25 bond lengths of adatoms on metals, Si and Ge were off by a mean 1.3% (0.03 Å), and the commonest site was right in all 30 layers, though for I on Ni(100) the lowest structure was a rebuilt one, and not the measured overlayer. It overbound H, O, Cl and I on metals by a mean 12% of the bond to the free atom (0.41 eV in 14 cases, against a mark of 8%), and by 28% in the four with a halogen. On those 14, rev-vdW-DF2 erred by 12% and RPBE by 5%. They take the lowest calculated coverage, which can be below the measured one. In r²SCAN+rVV10, eight changes of a work function, ionisation energy or electron affinity were off by a mean 38% (0.51 eV, against a mark of 25%), and 11 of 12 measured signs were right. The largest error was 87% (2.6 eV), for O on diamond, where the search found a rebuilt layer that the real surface needn't have. Against nine measured enthalpies of reactions among main-group gases, the bare electronic energies were off by a mean 2% (0.16 eV) in r²SCAN+rVV10, 8% in RPBE, 5% in rev-vdW-DF2 and 2% in HSE06. Against four of tungsten's fluorides, which also lack spin–orbit coupling, r²SCAN+rVV10 overbound by a mean 7% (0.9 eV). Removal energies haven't been checked against measurements, and aren't etch rates. They can jump by several eV between coverages, with how well the hole heals. Of about 1,600 whose remaining atoms another calculation also reached, a fifth were over 10% lower with the rest in its lowest known form. RPBE's removal energies can be far below the others'. In one test each on Si, TiN and HfO₂, relaxing the slabs in RPBE at its own volume raised them by 1, 5 and 19% (up to 0.65 eV), which closed under a fifth of that difference. A second search, twice as hard and from another seed, ended over 0.05 eV a cell above or below the first in 3 of 78 plain overlayers, and in 33 of 76 rebuilt layers. Those 33 differed by a median 3% of the mean reaction energy (0.04 eV), and four by over 10%. On the same structures and one k-point, VASP differed from our DFT code by a mean 0.7% in both 173 reaction energies (0.01 eV) and 100 removal energies (0.03 eV). ", "doubts": ["Some of these results are doubtful; see the notes after them."], "lowest_structure_in_r²SCAN+rVV10": "The added atoms lie on the surface, and break none of its back bonds. These changes count from a shifted, turned or mirrored copy of the starting surface, which is nearer to this structure.", "reaction_energies_eV (negative is downhill)": [{"reaction": "1/2 H₂(g) → H(surface)", "mean_from_the_starting_surface": {"r²SCAN+rVV10": -0.83, "RPBE": -0.63, "rev-vdW-DF2": -0.72}, "methods_on_its_sign": "they agree"}, {"reaction": "H(g) → H(surface)", "mean_from_the_starting_surface": {"r²SCAN+rVV10": -3.17, "RPBE": -2.92, "rev-vdW-DF2": -3.15}, "methods_on_its_sign": "they agree"}], "taking_off_an_atom": {"about": "The energy to take one atom of the surface into the gas, alone or with ligands from within 5 Å. PET-MAD-S ranked up to 12 unlike atoms that have enough within that reach, mostly with only their own and the nearest others, and DFT relaxed what the easiest of those left behind. That had no further search, so each value is an upper bound on its reaction's energy in this cell. A lone atom was taken from a modified site. Bonds and moves are net changes, since a like atom can drop into the hole. Only these products were tried.", "from_this_surface": [{"leaves_as": "Mo(g)", "its_unpaired_electrons_in_r²SCAN+rVV10": 6, "energy_eV": {"r²SCAN+rVV10": 6.42, "RPBE": 5.95, "rev-vdW-DF2": 7.13}, "methods_on_the_sign": "they agree", "bonds_cut": {"Mo–Mo": 6, "Mo–H": 1}, "net_bonds_gained_by_the_rest": {"Mo–Mo": -1, "Mo–H": 1}, "atoms_tried": 1, "largest_move_of_the_rest_Å": 2.1, "doubts": ["Some of these results are doubtful; see the notes after them."], "notes_on_the_results": {"doubts": ["It's magnetic in r²SCAN+rVV10 (11.4 μB over all atoms) but hardly or not at all in RPBE, so that may be r²SCAN's known excess of magnetism."]}}], "from_the_starting_surface": [{"leaves_as": "Mo(g)", "its_unpaired_electrons_in_r²SCAN+rVV10": 6, "energy_eV": {"r²SCAN+rVV10": 6.42, "RPBE": 5.95, "rev-vdW-DF2": 7.12}, "methods_on_the_sign": "they agree", "bonds_cut": {"Mo–Mo": 6}, "atoms_tried": 3, "largest_move_of_the_rest_Å": 0.22, "doubts": ["Some of these results are doubtful; see the notes after them."], "notes_on_the_results": {"doubts": ["It's magnetic in r²SCAN+rVV10 (11.4 μB over all atoms) but hardly or not at all in RPBE, so that may be r²SCAN's known excess of magnetism."]}}]}, "the_modified_layer": {"about": "All in r²SCAN+rVV10, as means over each group. For the surface's own atoms, two numbers are the values before and after the modification. Bonds are judged by distance. A back bond joins two of the starting surface's atoms, other than H and terminal groups, and counts as broken once it's 25% longer or another atom has gone into it. ICOHP (more negative for a stronger covalent bond, and not a bond energy) and the bond order ICOBI come from our DFT code's own, still provisional projection, and compare only between bonds of the same elements. Bader's charges are left out where their basins are in doubt. Löwdin's depend on the projection, and show only trends.", "added_atoms": [{"atoms": "1 H, bonded to 2 Mo", "height_over_those_Å": 1.4, "Bader_charge_e": -0.49, "Löwdin_charge_e": -0.28, "H–Mo": {"length_Å": 1.917, "ICOHP_eV": -2.06, "ICOBI": 0.33}}], "lowest_and_highest_added_atom_over_the_starting_top_Å": [1.46, 1.46], "mean_distance_to_the_nearest_like_added_atom_Å": {"H": 8.89}, "the_surface's_atoms": [{"atoms": "2 Mo, bonded to 1 H of the added atoms", "rise_Å": 0.06, "Bader_charge_e": [-0.1, 0.16], "change_of_Löwdin_charge_e": 0.13, "back_bonds_an_atom": {"before": 6.0, "kept": 6.0}, "kept_back_bonds": {"to": "Mo", "length_Å": [2.713, 2.72], "ICOHP_eV": [-2.18, -2.1], "ICOBI": [0.605, 0.588]}}], "broken_back_bonds_in_the_cell": 0, "the_cell's_net_and_summed_absolute_moments_μB": {"before": [6.67, 10.8], "after": [6.69, 10.8], "note": "9.0 of that last sum lies on the held atoms at the slab's back, and not in the modified layer."}}, "levels_eV": {"work_function_before_and_after": {"r²SCAN+rVV10": [4.15, 4.28], "RPBE": [3.91, 4.05], "rev-vdW-DF2": [4.36, 4.48]}, "its_change": {"r²SCAN+rVV10": 0.13, "RPBE": 0.14, "rev-vdW-DF2": 0.12}}, "other_structures": {"others_that_r²SCAN+rVV10_relaxed_to_within_0.01_to_0.2_eV_a_cell": 0, "some_with_other_sites_or_bonds (which needn't be the next lowest)": [{"r²SCAN+rVV10_energy_above_this_one_eV_a_cell": 0.7, "added_atoms": "1 H bonded to 4 Mo. Broken bonds of the surface's own: 0."}]}, "structure": {"about": "Relaxed in r²SCAN+rVV10, in Cartesian Å, and without its 32 deepest atoms.", "cell": [[8.893, 0.0, 0.0], [0.0, 8.893, 0.0], [0.0, 0.0, 29.0]], "added": ["H 1.11 5.56 12.76"], "others": ["Mo 0.11 6.39 11.36", "Mo 2.12 4.72 11.36", "Mo 4.47 6.41 11.31", "Mo 6.64 4.70 11.31", "Mo 2.21 0.26 11.29", "Mo 0.01 1.97 11.29", "Mo 6.65 0.23 11.29", "Mo 4.47 2.00 11.29", "Mo 4.44 8.88 9.86", "Mo 6.67 2.24 9.86", "Mo 6.66 6.69 9.86", "Mo 4.45 4.43 9.86", "Mo 2.22 2.25 9.85", "Mo 0.00 8.87 9.85", "Mo 2.23 6.68 9.84", "Mo 8.88 4.43 9.84", "Mo 2.23 4.45 8.28", "Mo 8.89 6.67 8.27", "Mo 4.45 2.22 8.27", "Mo 6.67 0.00 8.27", "Mo 6.67 4.45 8.27", "Mo 4.45 6.67 8.27", "Mo 8.89 2.22 8.27", "Mo 2.22 0.00 8.27"]}, "notes_on_the_results": {"doubts": ["It's magnetic in r²SCAN+rVV10 (10.8 μB over all atoms) but hardly or not at all in RPBE, so that may be r²SCAN's known excess of magnetism.", "Of the starting surface: It's magnetic in r²SCAN+rVV10 (10.8 μB over all atoms) but hardly or not at all in RPBE, so that may be r²SCAN's known excess of magnetism."]}, "run_times": ["r²SCAN+rVV10 relaxation of the starting surface in our DFT code, with other functionals' single points (56 atoms): 2,791 s on 32 vCPUs (AMD EPYC).", "r²SCAN+rVV10 relaxations of a gas in our DFT code, with other functionals' single points, 3 runs (1 to 2 atoms): 29 to 924 s each on 8 vCPUs (AMD EPYC).", "r²SCAN+rVV10 relaxations with the treatment undone, in our DFT code (56 atoms): 2,597 s on 32 vCPUs (AMD EPYC 9755).", "r²SCAN+rVV10 relaxations of the surfaces that products leave behind, in our DFT code, with other functionals' single points, 2 runs (55 to 56 atoms): 1,762 to 1,841 s each on 32 vCPUs (AMD EPYC, Intel Xeon).", "basin hopping on the learned potentials PET-MAD-XS and PET-MAD-S (1.6), 2 runs (57 atoms): 387 to 491 s each on 16 vCPUs (AMD EPYC, Intel Xeon).", "r²SCAN+rVV10 relaxations of a coverage's candidates in our DFT code, with other functionals' single points (57 atoms): 4,044 s on 32 vCPUs (AMD EPYC).", "relaxations with a learned potential, and not DFT (57 atoms): 1 s on one shared H100."]}